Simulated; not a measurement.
{"material": "amorphous SiO₂/largely crystalline HfO₂ with an oxide layer of 75% Ti and 25% Yb", "family": "dipole layers between amorphous silica and largely crystalline hafnia", "design": {"dopant": "Ti", "codopant": "Yb", "share": 25}, "added_cations_1e14_per_cm2": {"Ti": 5.44, "Yb": 1.81}, "method": "Learned potentials made this structure. NEP89 quenched the two films, and PET-MAD relaxed them, and then, with every mass set to 25 u, melted the middle of the stack at 5000 K, held it at 3200 K for 4.5 ps, cooled it to 1400 K in 9 ps and then to 100 K, and relaxed it. r²SCAN in VASP at 420 eV (PAW, Γ point, dipole correction) then relaxed it for up to 12 steps, towards 0.12 eV/Å. Atoms tagged 0 stayed where the potentials put them, and those tagged 2 moved as one body. A threshold shift is the vacuum step of a blank, which is the same stack with a layer of HfO₂, less this stack's. The learned potential is poor for open 4f shells, so it melted Lu in place of Yb, and only the DFT relaxation tells the two apart. There Yb is trivalent, with its 4f electrons held in the core, so their levels are left out of the gap. Our DFT code has no PAW file of Eu, Gd or Yb with 4f in the core, so VASP calculated these cells. The undoped ones are our DFT code's.", "check_against_measurements": "This method missed its check: for six elements, differences between mean shifts were 0.32 V off, where 0.25 was allowed and predicting no change gives 0.44. That supports a large change's direction, and not its size. The other quantities are unchecked. Measured with Ti alone, in other stacks: about +0.25 V for 1 nm of its oxide (Maeng et al., Applied Physics Letters 96, 082905, 2010). No measured shift was compared for Yb.", "limits": "There is no silicon channel, gate metal or fixed charge, and the layer was put at the interface by hand. The potentials have no explicit long-range electrostatics. PET-MAD's energies favour large dipoles more than r²SCAN's do, so it probably exaggerates differences between layers. The slab's free faces can set its gap. The melt's height is fixed by an assumed volume for each oxide, which the added thickness mostly repeats.", "note": "This is one small glass. Its step scatters from glass to glass by 0.6 to 1.2 V, depending on the layer, so only the mean of many is a prediction. A state's shares are of its weight inside VASP's PAW spheres, and another division would give other shares.", "zero_of_the_shifts": "The blank only adds HfO₂ to HfO₂, which should shift nothing, yet its vacuum step lies 0.26 ± 0.05 V from that of the stack with no layer, for an unknown cause. So the zero of these shifts is unsure by about that much, and those from the blank were mostly more negative than the measured ones. This layer's mean shift is negative from the blank and positive from the stack with no layer, so the calculation doesn't show which way it moves a threshold.", "threshold_shift_of_all_cells_V": {"mean": -0.087, "standard_error": 0.07, "cells": 126, "mean_from_the_stack_with_no_layer": 0.182}, "r2SCAN": {"vacuum_step_hafnia_less_silica_eV": -2.086, "slab_gap_eV": 3.169, "highest_filled_state_shares": {"Si": 0.01, "O": 0.96, "Hf": 0.0, "Ti": 0.02, "Yb": 0.01}, "lowest_empty_state_shares": {"Si": 0.0, "O": 0.07, "Hf": 0.03, "Ti": 0.89, "Yb": 0.01}, "threshold_shift_V": 0.245, "largest_force_left_eV_per_angstrom": 0.089, "dopants": {"Ti": {"effective_coordination_number": 4.14, "oxygen_bond_angstrom": 1.861, "share_of_its_oxygens_on_Si": 0.27, "share_of_its_oxygens_on_Hf": 0.5}, "Yb": {"effective_coordination_number": 5.12, "oxygen_bond_angstrom": 2.182, "share_of_its_oxygens_on_Si": 0.33, "share_of_its_oxygens_on_Hf": 0.44}}, "Si_O_Si_bridges": 43, "oxygens_on_one_Si": 10, "O_O_bonds": 0}, "structure_from_the_learned_potentials": {"cell_angstrom": [10.5, 10.5, 29.0], "elements": "Si O O O O Si Si O O O Si O Si O O Si Si O Si Si O O O O O O O Si O O Si O O O O O O O Si O Si Si O O Si O Si O O O O Si O O O O Si O O O Si O O Si O O Si O O Si Si Si O O O O Hf O O Hf Hf O O O O O Hf O O O O O Hf O O O Hf O O O O O O Hf O O Hf Hf Hf O O O O O Hf O O Hf Hf Hf O O Hf O O Hf O O O O Hf Hf O O Hf O Hf O Hf Hf O Hf Hf O O O Ti O O O O Ti Yb O O Ti O Ti O O O O O O Ti Ti Yb", "tags": "11111010010010001101010101001101001111001001101010010010000111100101101111211121121112111212112221221111212212122111111222222121212211222212222211111111111111111111111", "positions_angstrom": [[0.515, 5.472, 11.19], [5.754, 8.772, 9.867], [2.062, 9.999, 11.997], [7.258, 9.043, 12.053], [0.152, 3.909, 16.37], [1.683, 9.349, 5.881], [9.188, 6.799, 9.536], [3.358, 4.165, 8.476], [4.925, 0.256, 5.638], [8.289, 7.968, 10.122], [9.61, 0.079, 6.065], [5.833, 0.377, 8.105], [9.918, 2.903, 12.219], [0.012, 7.313, 8.757], [5.95, 8.423, 5.309], [5.747, 9.278, 8.375], [7.813, 2.014, 10.024], [0.992, 6.786, 11.921], [7.364, 8.308, 6.153], [3.863, 1.414, 13.814], [2.105, 6.207, 7.724], [8.915, 8.776, 15.116], [8.967, 1.576, 5.887], [8.288, 0.46, 13.312], [4.511, 8.769, 7.43], [4.562, 0.096, 10.989], [7.072, 8.589, 7.736], [4.584, 9.181, 5.836], [8.111, 0.493, 10.517], [0.307, 1.559, 11.882], [1.116, 0.447, 8.186], [0.481, 4.146, 12.096], [8.209, 4.13, 6.577], [3.106, 8.949, 5.158], [1.56, 5.501, 14.676], [3.891, 8.138, 11.888], [6.195, 2.239, 10.405], [2.419, 1.236, 14.551], [8.014, 2.541, 6.809], [8.266, 6.064, 8.478], [6.86, 8.083, 10.831], [0.682, 6.831, 7.352], [0.907, 7.991, 6.274], [9.954, 9.634, 11.721], [4.714, 1.721, 10.915], [1.533, 2.036, 8.171], [8.424, 10.172, 11.902], [8.243, 2.182, 8.381], [1.45, 5.051, 9.949], [2.145, 10.183, 7.193], [6.48, 2.259, 6.401], [0.708, 0.084, 11.319], [10.131, 0.107, 7.622], [10.202, 5.732, 6.696], [3.893, 5.649, 12.363], [7.892, 6.78, 5.984], [8.597, 5.654, 6.928], [3.987, 2.076, 7.211], [8.492, 9.428, 5.745], [9.51, 5.72, 10.667], [4.457, 6.636, 11.275], [3.792, 6.413, 9.803], [8.73, 2.926, 11.05], [5.31, 1.259, 6.842], [0.48, 10.253, 5.187], [3.568, 2.08, 9.852], [3.064, 2.584, 8.409], [1.064, 0.022, 9.737], [5.023, 7.593, 17.763], [2.675, 5.5, 9.044], [3.67, 9.742, 12.02], [8.778, 7.427, 16.022], [9.378, 7.816, 17.548], [7.187, 2.647, 19.972], [2.005, 9.272, 22.029], [3.876, 9.709, 16.394], [5.616, 5.821, 16.425], [2.005, 2.889, 18.181], [9.003, 9.272, 22.027], [3.701, 9.343, 18.531], [1.933, 6.786, 19.722], [3.755, 8.946, 23.841], [3.747, 7.915, 19.989], [6.959, 9.394, 16.773], [0.253, 0.134, 20.103], [2.0, 1.299, 21.827], [0.202, 3.986, 18.388], [0.245, 5.41, 20.132], [3.701, 5.395, 20.085], [5.504, 4.02, 22.027], [7.299, 5.443, 20.181], [9.005, 4.024, 22.03], [5.457, 6.743, 19.704], [9.495, 6.17, 15.291], [3.754, 1.253, 23.781], [0.253, 6.505, 23.792], [3.756, 10.384, 22.311], [4.501, 7.099, 15.275], [7.254, 6.504, 23.787], [2.005, 4.023, 22.026], [7.188, 6.996, 16.082], [5.608, 5.178, 18.393], [3.738, 0.145, 20.217], [5.487, 1.447, 19.755], [0.257, 3.694, 23.84], [7.296, 0.152, 20.195], [5.504, 7.799, 23.417], [0.253, 10.386, 22.312], [7.386, 4.028, 18.543], [7.253, 3.694, 23.842], [8.971, 2.765, 18.181], [0.253, 8.947, 23.84], [9.002, 1.3, 21.83], [0.241, 2.642, 19.959], [3.606, 4.084, 18.437], [4.092, 10.3, 13.49], [3.828, 2.642, 19.91], [9.035, 1.444, 19.732], [9.05, 6.723, 19.619], [9.003, 7.8, 23.418], [9.005, 6.551, 21.833], [3.755, 6.503, 23.789], [5.503, 2.548, 23.417], [5.502, 1.299, 21.831], [0.254, 1.253, 23.784], [2.007, 1.527, 19.745], [7.252, 8.945, 23.842], [7.433, 1.291, 15.897], [5.502, 6.547, 21.834], [8.977, 5.284, 18.244], [9.004, 2.548, 23.416], [2.003, 7.801, 23.421], [5.489, 2.562, 17.903], [7.255, 7.914, 19.476], [0.254, 5.138, 22.318], [5.505, 9.27, 22.025], [3.755, 5.137, 22.316], [7.255, 1.252, 23.788], [0.307, 9.414, 18.252], [7.254, 5.136, 22.315], [2.003, 6.551, 21.836], [2.004, 2.548, 23.413], [7.255, 10.386, 22.314], [3.754, 3.694, 23.841], [5.53, 10.316, 18.529], [4.885, 2.084, 14.88], [5.396, 8.693, 15.887], [0.203, 7.946, 19.776], [6.828, 4.144, 16.318], [1.908, 5.44, 18.176], [9.505, 3.241, 13.761], [7.767, 10.189, 14.926], [2.454, 6.861, 13.279], [2.048, 8.033, 17.975], [2.082, 0.07, 18.358], [2.186, 10.042, 15.405], [3.852, 4.822, 16.537], [6.132, 2.428, 16.122], [0.694, 10.037, 16.338], [6.193, 9.404, 14.47], [8.957, 10.404, 18.317], [4.197, 2.196, 12.405], [6.087, 6.731, 11.258], [2.112, 8.341, 14.812], [7.291, 9.544, 18.543], [10.398, 4.623, 14.816], [2.466, 6.549, 16.297]]}, "structure_after_r2SCAN": {"cell_angstrom": [10.5, 10.5, 29.0], "elements": "Si O O O O Si Si O O O Si O Si O O Si Si O Si Si O O O O O O O Si O O Si O O O O O O O Si O Si Si O O Si O Si O O O O Si O O O O Si O O O Si O O Si O O Si O O Si Si Si O O O O Hf O O Hf Hf O O O O O Hf O O O O O Hf O O O Hf O O O O O O Hf O O Hf Hf Hf O O O O O Hf O O Hf Hf Hf O O Hf O O Hf O O O O Hf Hf O O Hf O Hf O Hf Hf O Hf Hf O O O Ti O O O O Ti Yb O O Ti O Ti O O O O O O Ti Ti Yb", "tags": "11111010010010001101010101001101001111001001101010010010000111100101101111211121121112111212112221221111212212122111111222222121212211222212222211111111111111111111111", "positions_angstrom": [[0.535, 5.456, 11.225], [5.769, 8.752, 9.864], [2.102, 9.904, 11.998], [7.272, 8.987, 12.058], [0.278, 3.72, 16.48], [1.683, 9.349, 5.881], [9.196, 6.796, 9.536], [3.358, 4.165, 8.476], [4.925, 0.256, 5.638], [8.312, 7.985, 10.099], [9.61, 0.079, 6.065], [5.833, 0.377, 8.105], [9.977, 2.83, 12.226], [0.012, 7.313, 8.757], [5.95, 8.423, 5.309], [5.747, 9.278, 8.375], [7.837, 1.965, 10.032], [1.066, 6.698, 12.047], [7.364, 8.308, 6.153], [3.976, 1.218, 13.845], [2.105, 6.207, 7.724], [9.0, 8.596, 15.198], [8.967, 1.576, 5.887], [8.348, 0.324, 13.371], [4.511, 8.769, 7.43], [4.512, 0.032, 10.917], [7.072, 8.589, 7.736], [4.584, 9.181, 5.836], [8.152, 0.448, 10.546], [0.363, 1.481, 11.925], [1.116, 0.447, 8.186], [0.507, 4.074, 12.039], [8.209, 4.13, 6.577], [3.106, 8.949, 5.158], [1.682, 5.316, 14.757], [3.928, 8.028, 11.877], [6.218, 2.157, 10.426], [2.555, 1.001, 14.631], [8.014, 2.541, 6.809], [8.266, 6.064, 8.478], [6.882, 8.055, 10.807], [0.682, 6.831, 7.352], [0.907, 7.991, 6.274], [9.994, 9.565, 11.725], [4.722, 1.655, 10.912], [1.533, 2.036, 8.171], [8.463, 10.096, 11.913], [8.243, 2.182, 8.381], [1.454, 5.09, 9.961], [2.145, 10.183, 7.193], [6.48, 2.259, 6.401], [0.753, 0.015, 11.327], [10.131, 0.107, 7.622], [10.202, 5.732, 6.696], [3.993, 5.519, 12.3], [7.892, 6.78, 5.984], [8.597, 5.654, 6.928], [3.987, 2.076, 7.211], [8.492, 9.428, 5.745], [9.537, 5.762, 10.706], [4.517, 6.556, 11.231], [3.826, 6.394, 9.771], [8.768, 2.856, 11.077], [5.31, 1.259, 6.842], [0.48, 10.253, 5.187], [3.589, 2.099, 9.865], [3.064, 2.584, 8.409], [1.088, 0.011, 9.74], [5.111, 7.336, 17.872], [2.675, 5.5, 9.044], [3.704, 9.635, 11.982], [8.849, 7.254, 16.122], [9.428, 7.631, 17.655], [7.29, 2.402, 20.059], [2.109, 9.054, 22.113], [3.985, 9.46, 16.504], [5.722, 5.599, 16.546], [2.113, 2.67, 18.298], [9.108, 9.054, 22.112], [3.805, 9.104, 18.633], [2.035, 6.558, 19.819], [3.859, 8.727, 23.926], [3.85, 7.68, 20.089], [7.043, 9.193, 16.86], [0.361, -0.096, 20.207], [2.105, 1.081, 21.912], [0.314, 3.763, 18.492], [0.358, 5.18, 20.236], [3.81, 5.163, 20.187], [5.608, 3.802, 22.112], [7.405, 5.203, 20.287], [9.109, 3.806, 22.115], [5.552, 6.507, 19.801], [9.615, 6.001, 15.436], [3.858, 1.035, 23.866], [0.357, 6.287, 23.877], [3.86, 10.166, 22.395], [4.591, 6.845, 15.376], [7.359, 6.286, 23.871], [2.11, 3.805, 22.11], [7.254, 6.81, 16.151], [5.726, 4.945, 18.505], [3.841, -0.08, 20.315], [5.595, 1.21, 19.842], [0.361, 3.476, 23.925], [7.411, -0.083, 20.295], [5.608, 7.581, 23.502], [0.357, 10.168, 22.396], [7.499, 3.797, 18.652], [7.357, 3.476, 23.927], [9.086, 2.555, 18.3], [0.358, 8.729, 23.925], [9.106, 1.082, 21.915], [0.354, 2.4, 20.047], [3.713, 3.854, 18.546], [4.229, 10.135, 13.442], [3.947, 2.411, 19.993], [9.143, 1.222, 19.829], [9.147, 6.493, 19.733], [9.108, 7.582, 23.503], [9.11, 6.333, 21.918], [3.86, 6.285, 23.874], [5.608, 2.33, 23.501], [5.606, 1.081, 21.916], [0.358, 1.035, 23.868], [2.12, 1.298, 19.839], [7.356, 8.727, 23.926], [7.567, 1.09, 16.01], [5.606, 6.329, 21.918], [9.086, 5.065, 18.369], [9.108, 2.33, 23.501], [2.107, 7.583, 23.506], [5.612, 2.313, 17.998], [7.353, 7.66, 19.558], [0.359, 4.92, 22.403], [5.609, 9.052, 22.11], [3.859, 4.919, 22.401], [7.359, 1.034, 23.873], [0.413, 9.19, 18.362], [7.359, 4.917, 22.4], [2.107, 6.333, 21.921], [2.108, 2.33, 23.498], [7.36, 10.168, 22.399], [3.858, 3.476, 23.926], [5.632, 10.053, 18.663], [5.018, 1.838, 14.933], [5.514, 8.45, 15.955], [0.299, 7.704, 19.861], [6.946, 3.939, 16.452], [2.024, 5.213, 18.286], [9.62, 3.158, 13.796], [7.86, 10.015, 14.971], [2.591, 6.666, 13.343], [2.151, 7.802, 18.089], [2.191, -0.17, 18.476], [2.29, 9.822, 15.518], [3.971, 4.604, 16.663], [6.244, 2.221, 16.202], [0.792, 9.798, 16.464], [6.281, 9.195, 14.531], [9.074, 10.192, 18.425], [4.263, 2.059, 12.455], [6.143, 6.674, 11.202], [2.242, 8.12, 14.919], [7.416, 9.303, 18.634], [10.516, 4.46, 14.918], [2.581, 6.323, 16.409]]}, "run_times": ["melt and quench of 2 cells with the learned potential PET-MAD, 64 runs (167 atoms): 2,597 to 5,814 s each on 4 vCPUs (AMD EPYC, Intel Xeon).", "r²SCAN relaxation in VASP, 128 runs (167 atoms): 1,083 to 16,173 s each on 16 vCPUs (AMD EPYC, Intel Xeon).", "HSE06 single point in VASP, 4 runs (167 atoms): 1,856 to 2,210 s each on 16 vCPUs (AMD EPYC, Intel Xeon)."]}